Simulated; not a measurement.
{"formula": "C6H8CdCl2N2", "space_group": "P2_1/m", "property": "band gap under pressure", "method": {"name": "r²SCAN+rVV10, from cells of slightly less and more volume with the shape and atoms relaxed, at 0 K", "program": "dft", "known_error": "In our tests of r²SCAN on nine mostly stiff crystals without moments, the gap's dE/d ln V was on average 1.0 eV from the measured one and its dE/dP 7 meV per GPa, though a soft crystal's error per GPa can be many times that."}, "notes": ["Its molecules, chains or layers are only weakly bound to one another, so the modulus, and any slope per GPa, is rough.", "The remaining notes are on the crystal's structure and ground state.", "The gap in r²SCAN+rVV10 is typically 20 to 30% too narrow, by our tests."], "caution": "Some of these results are doubtful; see the notes after them.", "values": {"gap_slope_with_pressure_meV_per_GPa": -5.6, "gap_slope_with_log_volume_eV": 0.09, "least_direct_gap_slope_with_log_volume_eV": -0.84, "hydrostatic_bulk_modulus_GPa": 15.7}, "structure": {"cell": {"a": 6.062, "b": 7.517, "c": 9.954, "beta": 107.63}, "sites": [["N", "4f", 0.3421, 0.0587, 0.1892], ["H", "4f", 0.1741, 0.0848, 0.6068], ["H", "4f", 0.2546, 0.5779, 0.4105], ["H", "4f", 0.4015, 0.5655, 0.2211], ["H", "4f", 0.459, 0.1149, 0.1467], ["Cd", "2a", 0, 0, 0], ["C", "4f", 0.2119, 0.1576, 0.5224], ["C", "4f", 0.2573, 0.0663, 0.4125], ["C", "4f", 0.3074, 0.1568, 0.3034], ["Cl", "2e", 0.1135, 0.25, 0.8499], ["Cl", "2e", 0.7607, 0.25, 0.0827]], "relaxed_in": "r²SCAN+rVV10", "starting_structure": "a measured one from the Crystallography Open Database"}, "ground_state": {"method": "r²SCAN+rVV10", "program": "dft", "energy_above_hull_meV_per_atom": 137, "band_gap_eV": 3.44, "magnetic_order": "none"}, "notes_on_the_results": {"notes": ["With 2% less and more volume (steps of 0.02 in ln V), and the shape and atoms relaxed, the pressure changes by +0.34 and −0.29 GPa, which is a bulk modulus of 15.7 GPa. Each 1% of volume changes a by 0.28%, b by 0.26% and c by 0.29%, and the angles too.", "The r²SCAN+rVV10 gap changes by −2 meV when squeezed and by +2 meV when stretched, so dE/d ln V is 0.09 eV and dE/dP is −5.6 meV per GPa.", "The least direct gap changes by +17 meV when squeezed and by −17 meV when stretched, so its dE/d ln V is −0.84 eV and its dE/dP is 53.8 meV per GPa.", "A slope of under 1 eV in the volume is within the method's error, so even its sign is unsure."]}, "run_times": {"this_property": ["r²SCAN+rVV10 relaxation in a fixed cell, 9 runs (38 atoms, 90 k-points): from 14 s (1 step) to 52 s (7 steps) on 16 vCPUs (AMD EPYC), summing to 4.3 min.", "r²SCAN+rVV10 single point with band energies, 3 runs (38 atoms, 24 k-points, bands at 58 k-points): 12 to 13 s each on 16 vCPUs (AMD EPYC), summing to 38 s.", "Together these used 79 vCPU-minutes."]}}